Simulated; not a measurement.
{"reaction": "TiCp(NMe2)3 → Ti(NMe2)3 + Cp", "what": "Loss of Cp from (cyclopentadienyl)tris(dimethylamido)titanium as a radical, in the gas", "ligands": {"Cp": "cyclopentadienyl", "NMe2": "dimethylamido"}, "about": "Each species is calculated as one uncharged molecule in vacuum, in its lowest form found, whatever its form in a real solid, liquid or vapour. Molecules are chosen to fill series, and some have never been made.", "series": ["Loss of Cp from MCp(NMe2)3 as a radical, in the gas", "Loss of X from Ti(NMe2)3X as a radical, in the gas", "Loss of Cp from TiCpZ3 as a radical, in the gas"], "method": {"program": "The DFT code, in Gaussian basis sets, with all electrons and scalar relativity (X2C).", "structures": "Shapes, conformers and spins were searched with the learned potential OrbMol-v2. The lowest few of each spin were then relaxed in PBE0-D3(BJ), which also gave the harmonic vibrations. That used x2c-TZVPPall on C and H, and the energies' basis on other atoms.", "energies": "Single points on those structures, each with a search for lower electronic states, in x2c-TZVPPall (quadruple zeta from K on) with added diffuse functions, and with no counterpoise correction. Open shells are unrestricted, and so is a singlet where that lowers it. Each species has the spin that is lowest in ωB97M-V, which is the main method. ωB97M(2) is a double hybrid. Its second-order term can fail badly for a partly filled d shell, above all in the first row.", "CCSD(T)": "On restricted Hartree–Fock orbitals, in x2c-TZVPPall, plus MP2's change on going to x2c-QZVPPall with added diffuse functions. Hf to Hg instead have cc-pwCVTZ-PP and cc-pwCVQZ-PP, with core potentials. The valence is correlated, with any shells just under it, and the rest is frozen. It isn't extrapolated to a complete basis.", "thermal_terms": "An ideal gas at 1 bar, of rigid rotors with PBE0-D3(BJ)'s unscaled harmonic vibrations. The entropy of modes under about 100 cm⁻¹ is damped by Grimme's formula. Only one conformer counts, so entropies and free energies of floppy molecules are rough. All the methods share these terms, and the spin–orbit shift.", "charges_and_bond_orders": "Intrinsic charges and spin populations come from the DFT code's own form of intrinsic atomic orbitals, and bond orders are Wiberg–Mayer indices in similar orbitals.", "spin_orbit_coupling": "Only degenerate radicals' first-order lowering is counted, from their PBE0 orbitals, or for a free atom from the DFT code's built-in PBE atom."}, "check_against_measurements": "This reaction counts as unchecked, as the check had too few cases like it. On 30 measured transition metals' bond enthalpies (nearly all to F, Cl or methyl, and none of them to Zr or Hf), ωB97M-V is off by a mean of 18 kJ/mol (4.8%), and passes the marks that were set beforehand.", "check_of_the_search": "Of 139 random reactions that were searched again, with 2.5 times the effort and other random starts, 0 of 263 species and 2 of 32 saddles came out over 4 kJ/mol lower. The largest fall in a barrier was 41 kJ/mol (13%). The reaction enthalpies moved by a mean of 0.1 kJ/mol (0.04%). That leaves out 1 whose repeat hadn't ended.", "doubts": ["Some of these results are doubtful; see the notes after them."], "products_less_reactants": {"enthalpy_at_298_K_kJ_per_mol": {"ωB97M-V": 323.7, "PBE0-D3(BJ)": 323.5, "r²SCAN-D4": 332.7, "ωB97M(2)": 364.3, "CCSD(T)": 363.8}, "agreement": "The 5 values agree on its sign. They span 41 kJ/mol, or 13% of ωB97M-V's.", "its_parts_kJ_per_mol": {"ωB97M-V electronic energy": 339.3, "spin–orbit shift": 0.0, "PBE0-D3(BJ) zero-point energy": -21.3, "heating to 298 K": 5.8}, "PBE0-D3(BJ)_entropy_at_298_K_J_per_mol_K": 217, "ωB97M-V_Gibbs_energy_at_1_bar_kJ_per_mol": {"298 K": 259, "500 K": 216, "700 K": 175}, "D3(BJ)_dispersion's_part_of_PBE0's_value_kJ_per_mol": 35.4}, "the_broken_bond_in_PBE0-D3(BJ)": {"ligand": "Cp", "binds": "by 5 of its 5 possible donor atoms", "distances_Å": {"Ti–C": [2.398, 2.406, 2.423, 2.423, 2.426]}, "sum_of_those_bonds'_orders": 0.98, "ligand's_intrinsic_charge_e": -0.41, "ligand's_Bader_charge_e": -0.52, "electronic_energy_to_part_the_unrelaxed_fragments_kJ_per_mol": 420, "their_relaxation_afterwards_kJ_per_mol": {"the rest": -65, "the ligand": -15}}, "ceilings_on_the_rate": {"method": "A rough ceiling, as no path was searched: the equilibrium constant, times the rate at which the two products would rejoin if every collision of hard spheres 5 Å across did so, and at most kT/h. A barrier to rejoining, a change of spin or the need to line up makes the real rate lower, perhaps by powers of ten. It's the forward rate alone, in the high-pressure limit, so a small molecule at a reactor's pressure can be far slower, and a surface far faster. The rates aren't checked against measurements, and an error of 10 kJ/mol changes one 8-fold at 300 °C. The methods share their entropies, whose error can be tenfold too, and isn't in the spread.", "200 °C": {"log10_of_the_rate_per_s": {"PBE0-D3(BJ)": -14.7, "r²SCAN-D4": -15.8, "ωB97M(2)": -19.3, "CCSD(T)": -19.2}, "spread_across_methods_in_powers_of_ten": 4.5, "in_ωB97M-V": {"set_by": "the products' parting", "ΔH_kJ_per_mol": 323, "log10_of_the_prefactor_of_exp(−ΔH/RT)_per_s": 20.9}}, "300 °C": {"log10_of_the_rate_per_s": {"r²SCAN-D4": -9.5, "ωB97M(2)": -12.3, "CCSD(T)": -12.3}, "spread_across_methods_in_powers_of_ten": 3.7, "in_ωB97M-V": {"set_by": "the products' parting", "ΔH_kJ_per_mol": 323, "log10_of_the_prefactor_of_exp(−ΔH/RT)_per_s": 20.8}}, "400 °C": {"log10_of_the_rate_per_s": {"r²SCAN-D4": -5.0, "ωB97M(2)": -7.5, "CCSD(T)": -7.4}, "spread_across_methods_in_powers_of_ten": 3.2, "in_ωB97M-V": {"set_by": "the products' parting", "ΔH_kJ_per_mol": 322, "log10_of_the_prefactor_of_exp(−ΔH/RT)_per_s": 20.6}}}, "species": [{"species": "TiCp(NMe2)3", "name": "(cyclopentadienyl)tris(dimethylamido)titanium", "formula": "C11H23N3Ti", "spin": "singlet", "starts_relaxed": {"by the learned potential": 32, "by DFT, until clearly higher": 1}, "in_PBE0-D3(BJ)": {"bonds_to_the_centre": [{"ligand": "Cp", "count": 1, "binds": "by 5 of its 5 possible donor atoms", "distances_Å": {"Ti–C": [2.398, 2.406, 2.423, 2.423, 2.426]}, "sum_of_those_bonds'_orders": 0.98, "ligand's_intrinsic_charge_e": -0.41}, {"ligand": "NMe2", "count": 3, "distances_Å": {"Ti–N": 1.914}, "bond_order": 1.0, "relaxed_force_constant_N_per_m": 287, "ligand's_intrinsic_charge_e": -0.29}], "angles_degrees": {"Cp–Ti–N": [114, 116, 118], "N–Ti–N": [100, 101, 104]}, "centre's_charge_e": {"intrinsic": 1.3, "Bader": 2.04}, "dipole_moment_D": 0.3, "highest_filled_level_eV": -5.57, "orbital_gap_eV": 4.82, "zero_point_energy_kJ_per_mol": 867.5, "entropy_at_298_K_J_per_mol_K": 587, "strongest_harmonic_infrared_bands_[cm⁻¹,km/mol]": [[996, 369], [1279, 119], [2957, 392], [2966, 429], [2997, 217]], "atoms_Å": "Ti 0.000 0.000 0.000; C -2.098 -1.145 0.419; C -1.461 -0.974 1.669; C -1.380 0.403 1.929; C -1.965 1.088 0.841; C -2.418 0.129 -0.084; H -2.305 -2.081 -0.074; H -1.076 -1.761 2.299; H -0.929 0.864 2.794; H -2.033 2.160 0.737; H -2.892 0.331 -1.031; C -0.766 1.635 -2.371; N -0.024 0.522 -1.841; C 0.642 -0.191 -2.903; H -1.235 2.218 -1.578; H -0.108 2.316 -2.930; H -1.553 1.309 -3.068; H 1.196 -1.043 -2.513; H 1.346 0.462 -3.440; H -0.078 -0.566 -3.646; C 2.423 -1.590 -0.171; N 0.988 -1.649 0.016; C 0.595 -3.023 0.190; H 2.760 -0.564 -0.307; H 2.730 -2.172 -1.054; H 2.955 -2.019 0.691; H 0.855 -3.623 -0.694; H -0.474 -3.124 0.352; H 1.114 -3.481 1.046; C 1.817 2.413 0.051; N 1.304 1.229 0.683; C 1.785 1.104 2.034; H 1.484 2.471 -0.984; H 2.918 2.420 0.056; H 1.495 3.330 0.569; H 1.441 1.927 2.680; H 2.884 1.112 2.061; H 1.458 0.164 2.482"}}, {"species": "Ti(NMe2)3", "name": "tris(dimethylamido)titanium", "formula": "C6H18N3Ti", "spin": "doublet", "⟨S²⟩_in_ωB97M-V": 0.754, "starts_relaxed": {"by the learned potential": 32, "by DFT, until clearly higher": 1}, "in_PBE0-D3(BJ)": {"bonds_to_the_centre": [{"ligand": "NMe2", "count": 3, "distances_Å": {"Ti–N": 1.912}, "bond_order": 0.94, "relaxed_force_constant_N_per_m": 294, "ligand's_intrinsic_charge_e": -0.37}], "angles_degrees": {"N–Ti–N": [120]}, "centre's_charge_e": {"intrinsic": 1.12, "Bader": 1.73}, "centre's_intrinsic_spin_population": 1.11, "dipole_moment_D": 0.0, "highest_filled_level_eV": -4.65, "orbital_gap_eV": 4.0, "zero_point_energy_kJ_per_mol": 640.9, "entropy_at_298_K_J_per_mol_K": 517, "strongest_harmonic_infrared_bands_[cm⁻¹,km/mol]": [[599, 210], [991, 456], [1292, 172], [2966, 762], [3002, 274]], "atoms_Å": "Ti 0.000 0.000 0.000; C 2.470 1.646 0.042; N 1.031 1.610 0.056; C 0.455 2.928 0.118; H 2.889 0.636 0.031; H 2.859 2.181 -0.837; H 2.869 2.151 0.934; H 0.750 3.463 1.033; H -0.637 2.882 0.096; H 0.770 3.545 -0.736; C -2.789 -0.985 0.243; N -1.807 -0.005 0.630; C -2.342 0.972 1.542; H -2.372 -1.697 -0.473; H -3.659 -0.514 -0.237; H -3.162 -1.555 1.107; H -2.731 0.500 2.455; H -1.574 1.685 1.849; H -3.170 1.542 1.092; C 1.922 -1.640 -1.560; N 0.781 -1.607 -0.683; C 0.298 -2.927 -0.370; H 1.687 -2.147 -2.507; H 2.773 -2.170 -1.108; H 2.254 -0.629 -1.811; H -0.545 -2.882 0.324; H -0.036 -3.466 -1.269; H 1.077 -3.539 0.106"}}, {"species": "Cp", "name": "cyclopentadienyl radical", "formula": "C5H5", "smiles": "[CH]1C=CC=C1", "spin": "doublet", "⟨S²⟩_in_ωB97M-V": 0.767}], "notes_on_the_results": {"doubts": ["ωB97M-V's reaction energy is 40 kJ/mol below CCSD(T)'s 379 (both electronic), so the main value is unsure."]}, "run_times": ["search over shapes, conformers and spins, with the learned potential OrbMol-v2, 3 runs (10 to 38 atoms): 20 to 570 s each on 4 vCPUs (AMD EPYC).", "PBE0-D3(BJ) relaxations and vibrations, in the DFT code, 2 runs (28 to 38 atoms): 239 to 361 s each on 16 vCPUs (AMD EPYC).", "single points in four functionals, with PBE0's charges and bond orders, in the DFT code, 2 runs (28 to 38 atoms): 211 to 213 s each on 16 vCPUs (AMD EPYC).", "PBE0-D3(BJ) relaxations and vibrations, in the DFT code (10 atoms): 28 s on 4 vCPUs (AMD EPYC).", "single points in four functionals, with PBE0's charges and bond orders, in the DFT code (10 atoms): 54 s on 4 vCPUs (AMD EPYC).", "CCSD(T) in a triple-zeta basis, and MP2 in a quadruple-zeta one, in the DFT code, 2 runs (28 to 38 atoms): 116 to 118 s each on one H200.", "CCSD(T) in a triple-zeta basis, and MP2 in a quadruple-zeta one, in the DFT code (10 atoms): 66 s on 8 vCPUs (AMD EPYC).", "PBE0-D3(BJ) single points of the two unrelaxed fragments, in the DFT code (28 atoms): 21 s on 16 vCPUs (AMD EPYC)."]}